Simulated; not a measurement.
{"formula": "MgMn2Se3", "space_group": "Immm", "property": "altermagnetism and spin splitting", "method": {"name": "r²SCAN", "program": "dft", "known_error": "Its classing of a given order agreed with a second analysis for all 137 antiferromagnets in our tests, so it is as sure as the calculated order and structure."}, "notes": ["These values belong to the calculated collinear order, which may well not be the real one, and another order would have others.", "The remaining notes are on the crystal's structure and ground state.", "A non-collinear magnetic order, of which none was calculated, may be lower.", "r²SCAN can choose the wrong magnetic order, or give one to a crystal that really has none."], "caution": "The crystal's structure or ground state is in some doubt; see the notes after the results.", "values": {"is_altermagnet": false, "largest_spin_moment_within_a_sphere_μB": 4.4}, "structure": {"cell": {"a": 3.851, "b": 5.444, "c": 11.544}, "sites": [["Mg", "2a", 0, 0, 0], ["Mn", "4i", 0, 0, 0.3334], ["Se", "2d", 0.5, 0, 0.5], ["Se", "4j", 0.5, 0, 0.1676]], "relaxed_in": "r²SCAN", "starting_structure": "a calculated one from the Alexandria database"}, "ground_state": {"method": "r²SCAN", "program": "dft", "energy_above_hull_meV_per_atom": 36, "magnetic_order": "antiferromagnetic"}, "notes_on_the_results": {"notes": ["In the calculated order, spins are opposed in 3/7 of the Mn–Mn pairs at 3.85 Å and in all at 5.44 Å. The real crystal's pattern can be another.", "It isn't an altermagnet, since a translation takes one spin's atoms to the other's, which makes the two spins' bands the same at every k-point. None of the orders that were searched is one.", "The remaining notes are on the crystal's structure and ground state.", "In its magnetic order, a distortion shifts atoms by up to 0.02 Å, which is averaged out in the structure that is given.", "Without a U, the gap in r²SCAN of a compound with moments on an open d shell can be several times too narrow."]}}